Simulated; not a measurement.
{"formula": "GaPSeS3", "space_group": "P1", "property": "point defect", "of": {"defect": "Se vacancy"}, "method": {"name": "DD-RSH-CAM supercell at one k-point, with the atoms held where r²SCAN left them after a search in PBEsol, and corrected for its size", "program": "VASP 6.6.1, with our DFT code for the band gap and the permittivities, and pydefect 0.10.1 for the correction", "known_error": "Seven anion vacancies' levels were 0.2 eV from measured ones on average."}, "notes": ["Charges from +2 to −2 were calculated, in a supercell of 48 atoms whose images lie 11.2 Å apart. There, at one mean-value k-point, away from Γ, VASP relaxed 14 defect structures with PBEsol, and then, with r²SCAN, the best at each charge that the defect held. A relaxation stops, often at its first step in the second functional, once it is predicted to gain under 4 meV more in the first or 8 meV in the second, and that gain is counted. One that runs out of steps may have up to 50 meV left. The size correction (after Kumagai and Oba) uses a static permittivity of 7.6 to 9.2 by axis.", "Only the nearest neighbours are listed, so longer bonds may be left out.", "The remaining notes are on the crystal's structure and ground state.", "The gap in r²SCAN is typically 20 to 30% too narrow, by our tests."], "caution": "Some of these results are doubtful; see the notes after them.", "structure": {"cell": {"a": 5.611, "b": 5.718, "c": 5.937, "alpha": 117.49, "beta": 118.06, "gamma": 90.1}, "sites": [["Ga", "1a", 0, 0, 0], ["P", "1a", 0.2567, 0.7616, 0.5057], ["Se", "1a", 0.8854, 0.4092, 0.2509], ["S", "1a", 0.1543, 0.0935, 0.7446], ["S", "1a", 0.3552, 0.8577, 0.2605], ["S", "1a", 0.5937, 0.6569, 0.7444]], "relaxed_in": "r²SCAN", "starting_structure": "a calculated one from the Open Quantum Materials Database"}, "values": {"host_band_gap_eV": 3.67, "stable_charges": [2, 1, 0, -1, -2], "transition_levels": [{"charges": "+2/+1", "above_valence_band_eV": 0.88, "below_conduction_band_eV": 2.79}, {"charges": "+1/0", "above_valence_band_eV": 1.26, "below_conduction_band_eV": 2.41}, {"charges": "0/-1", "above_valence_band_eV": 2.52, "below_conduction_band_eV": 1.15}, {"charges": "-1/-2", "above_valence_band_eV": 2.72, "below_conduction_band_eV": 0.95}]}, "ground_state": {"method": "r²SCAN", "program": "our DFT code", "energy_above_hull_meV_per_atom": 3, "magnetic_order": "none"}, "notes_on_the_results": {"notes": ["VASP then ran DD-RSH-CAM on five of the defect's structures and on the perfect cell, with the atoms held. Those are the states that were stable in r²SCAN or might become so, and the hybrid hasn't tested any other charge. The valence-band top is the perfect cell's highest level, moved by r²SCAN's step from its k-point to the true top, and the gap of 3.7 eV is DD-RSH-CAM's by our DFT code. DD-RSH-CAM's share of exact exchange falls from 100% at short range to 18% at long range, which is the inverse of the crystal's electronic permittivity, and is half way between at 0.4 Å.", "As the Fermi level rises through the gap, the defect's charge goes from +2 to +1, then 0, then −1, then −2. (+2/+1) lies 0.88 eV above the valence-band top and 2.79 eV below the conduction-band bottom. (+1/0) lies 1.26 eV above the valence-band top and 2.41 eV below the conduction-band bottom. (0/−1) lies 2.52 eV above the valence-band top and 1.15 eV below the conduction-band bottom. (−1/−2) lies 2.72 eV above the valence-band top and 0.95 eV below the conduction-band bottom.", "Counting from the valence-band top, the study from r²SCAN's energies, in HSE06's gap of 3.1 eV, has (+2/+1) at 0.60 eV; (+1/0) at 0.83 eV; (0/−1) at 2.04 eV; (−1/−2) at 2.30 eV. That puts (+2/+1) 2.53 eV, (+1/0) 2.31 eV, (0/−1) 1.09 eV and (−1/−2) 0.83 eV below HSE06's conduction-band bottom.", "At a charge of +2, one Ga atom nearby moves 1.2 Å away from the site, and then has 3 S at 2.24 to 2.30 Å and 1 Se at 2.64 Å. At a charge of +1, with one unpaired electron and 71% of the atoms' spin on one P and two S, one Ga atom nearby moves 1.3 Å away from the site, and then has 3 S at 2.24 to 2.30 Å and 1 Se at 2.64 Å. At a charge of 0, its nearest P (at first 2.21 Å away) moves about 0.3 Å inwards, and its nearest Ga (at first 2.41 Å away) moves about 0.35 Å inwards. At a charge of −1, with one unpaired electron and 49% of the atoms' spin on one Ga, its nearest P (at first 2.21 Å away) moves about 0.25 Å inwards, and its nearest Ga (at first 2.41 Å away) moves about 0.3 Å inwards. At a charge of −2, its nearest P (at first 2.21 Å away) moves about 0.15 Å inwards, and its nearest Ga (at first 2.41 Å away) moves about 0.6 Å inwards.", "The charge −1 is stable by only 0.10 eV, which is within this method's error, so it may not be stable at all."]}, "run_times": {"this_property": ["Our DFT code, r²SCAN DFPT permittivity and Born charges with their ground state (6 atoms, 120 k-points, further k-points of its own for the field's response): 13 s on 16 vCPUs (AMD EPYC).", "Our DFT code, RPA@r²SCAN dielectric matrix at one q-point with its ground state (6 atoms, 4 k-points, 1,285 empty bands, 150 eV screening cutoff): 20 s on 16 vCPUs (Intel Xeon).", "Our DFT code, DD-RSH-CAM single point (6 atoms, 4×4×4 k-mesh): 51 s on 16 vCPUs (Intel Xeon).", "Our DFT code, DD-RSH-CAM's screened stand-in single point with band energies (6 atoms, 4×4×4 k-mesh, bands at 2 k-points): 59 s on 16 vCPUs (Intel Xeon).", "Our DFT code, r²SCAN single point (6 atoms, 4×4×4 k-mesh): 14 s on 4 vCPUs (Intel Xeon).", "Our DFT code, HSE06 single point with band energies (6 atoms, 4×4×4 k-mesh, bands at 2 k-points): 35 s on 16 vCPUs (AMD EPYC).", "Our DFT code, r²SCAN single point with band energies (6 atoms, 5×5×5 k-mesh, bands at 4 k-points): 23 s on 4 vCPUs (Intel Xeon).", "Our DFT code, r²SCAN DFPT Γ-point phonons, permittivity and Born charges with their ground state (6 atoms, 120 k-points, further k-points of its own for the field's response): 30 s on 16 vCPUs (AMD EPYC).", "pydefect, finite-size charge corrections, 18 runs: 2 to 3 s each on 4 vCPUs, summing to 42 s.", "Its runs, timed or not, include those on the perfect crystal, and the semilocal search for the defect's structures."]}}